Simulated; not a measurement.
{"formula": "LaPS", "space_group": "Pnma", "property": "point defect", "of": {"defect": "La vacancy", "site": ["La", "4c", 0.483, 0.25, 0.8504]}, "method": {"name": "HSE06 supercell at one k-point, with the atoms held where r²SCAN left them after a search in PBEsol, and corrected for its size", "program": "VASP 6.6.1, with our DFT code for the band gap and the permittivities, and pydefect 0.10.1 for the correction", "known_error": "This sort of defect wasn't checked systematically, but donors' levels deeper than 0.1 eV were 0.3 eV from measured ones on average, and anion vacancies' 0.5 eV."}, "caution": "Some of these results are doubtful; see the notes after them.", "values": {"stable_charges": null, "transition_levels": null}, "structure": {"cell": {"a": 5.737, "b": 5.636, "c": 17.342}, "sites": [["La", "4c", 0.0163, 0.25, 0.1374], ["La", "4c", 0.483, 0.25, 0.8504], ["P", "8d", 0.1879, 0.0497, 0.503], ["S", "4c", 0.0144, 0.25, 0.311], ["S", "4c", 0.4876, 0.25, 0.6801]], "relaxed_in": "r²SCAN", "starting_structure": "a calculated one from the Materials Project"}, "ground_state": {"method": "r²SCAN", "program": "our DFT code", "energy_above_hull_meV_per_atom": 0, "magnetic_order": "none"}, "notes_on_the_results": {"notes": ["Charges from +3 to −3 were calculated, in a supercell of 96 atoms whose images lie 11.5 Å apart. There, at one mean-value k-point, away from Γ, VASP relaxed 14 defect structures with PBEsol, and then, with r²SCAN, the best at each charge that the defect held. A relaxation stops, often at its first step in the second functional, once it is predicted to gain under 4 meV more in the first or 8 meV in the second, and that gain is counted. One that runs out of steps may have up to 50 meV left. The size correction (after Kumagai and Oba) uses a static permittivity of 16.2 to 17.2 by axis. Of two sites it is on the one that is lowest at a charge of +1, by 0.14 eV in PBEsol. Its other charges were started only there, and on another site its levels may differ.", "VASP then ran HSE06 on four of the defect's structures and on the perfect cell, with the atoms held. Those are the states that were stable in r²SCAN or might become so, and the hybrid hasn't tested any other charge. The valence-band top is the perfect cell's highest level, moved by r²SCAN's step from its k-point to the true top, and the gap of 0.7 eV is HSE06's by our DFT code.", "Its levels in HSE06 aren't settled, since not every run finished soundly.", "Counting from the valence-band top, the study from r²SCAN's energies, in the same gap, has (0/−1) not settled; (−1/−2) at 0.72 eV.", "These further numbers aren't settled. By HSE06's own states, at −1, −2 and −3, (−1/−2) lies 0.05 eV below the conduction-band bottom.", "The remaining notes are on the crystal's structure and ground state.", "Learned potentials relaxed some other structures of this formula and put them higher, and DFT didn't calculate them, so one may still be lower.", "In r²SCAN, a gap as narrow as this crystal's is often half the real one, or less."]}, "run_times": {"this_property": ["Our DFT code, r²SCAN single point (24 atoms, 18 k-points): 19 s on 4 vCPUs (AMD EPYC).", "Our DFT code, HSE06 single point with band energies (24 atoms, 18 k-points, bands at 5 k-points): 3.4 min on 32 vCPUs (AMD EPYC).", "Our DFT code, r²SCAN single point with band energies (24 atoms, 36 k-points, bands at 4 k-points): 34 s on 4 vCPUs (AMD EPYC).", "Our DFT code, r²SCAN DFPT Γ-point phonons, permittivity and Born charges with their ground state (24 atoms, 50 k-points, further k-points of its own for the field's response): 3.5 min on 16 vCPUs (AMD EPYC).", "pydefect, finite-size charge corrections, 27 runs: 2 to 4 s each on 4 vCPUs, summing to 78 s.", "Its runs, timed or not, include those on the perfect crystal, and the semilocal search for the defect's structures."]}}